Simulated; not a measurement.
{"formula": "Y4AuZn3", "space_group": "P4/mmm", "property": "optical response and colour of a metal", "method": {"name": "r²SCAN", "program": "dft", "known_error": "In our tests on 21 metals, its reflectance near 633 nm missed the measured one by 4 percentage points in the median, but by 19 to 28 in copper, TiN and AuAl₂, and in an earlier test by 38 in VN."}, "notes": ["The spectrum is that of independent particles, without local fields or spin–orbit coupling. The free electrons' damping isn't calculated, but taken as 0.1 eV. The transitions between bands are smeared by 0.1 eV, and their lifetimes, which would smooth peaks and dips, are left out.", "A reflectance is a flat surface's at normal incidence, and the colour is that of its mirror reflection in daylight. They and ε are means over polarisations. The film is free-standing and has that mean ε, and the sunlight is AM1.5G. The sphere is far smaller than the wavelength, and a value for a range is a mean over photon energy.", "The lowest plasmon is taken as the first energy at which ε₁ rises through zero with an ε₂ under 2, or under 5 if that zero is sharp. The strongest peak of energy loss can lie far higher. Over 8 eV ε₁ often grazes zero, so the plasmon can be many eV wide, and another zero could have counted. Its energy hasn't been tested against measurement."], "values": {"unscreened_plasma_energy_of_free_electrons_eV": 3.74, "least_unscreened_plasma_energy_over_polarisations_eV": 3.2, "polarisation_of_plasmon_and_onset": "across c", "lowest_plasmon_eV": 12.58, "interband_onset_eV": null, "reflectance_percent": {"450 nm": 45, "550 nm": 47, "633 nm": 50, "650 nm": 51}, "permittivity_at_633_nm": {"ε1": -0.59, "ε2": 15}, "interband_ε2": {"0.5 eV": 44, "0.75 eV": 34, "1 eV": 22, "1.25 eV": 20, "1.5 eV": 18, "2 eV": 14, "3 eV": 12, "5 eV": 4.9}, "plasmonic_quality_−ε1/ε2_at_633_nm": 0.04, "colour_CIELAB": {"L*": 75, "a*": 1, "b*": 2, "C*": 2}, "sunlight_absorbed_by_an_opaque_piece_percent": 46, "daylight_through_a_10_nm_film_percent": 31, "width_of_hyperbolic_range_eV": 0.0, "absorption_of_a_small_sphere_in_water_um2_per_um3": {"400 to 700 nm": 19, "700 to 1350 nm": 7.2}, "mean_interband_ε2_from_800_to_2500_nm": 26}, "structure": {"cell": {"a": 3.574, "c": 14.227}, "sites": [["Y", "2g", 0, 0, 0.1254], ["Y", "2g", 0, 0, 0.3751], ["Au", "1c", 0.5, 0.5, 0], ["Zn", "1d", 0.5, 0.5, 0.5], ["Zn", "2h", 0.5, 0.5, 0.2534]], "relaxed_in": "r²SCAN", "starting_structure": "a calculated one from the Alexandria database"}, "ground_state": {"method": "r²SCAN", "program": "dft", "energy_above_hull_meV_per_atom": 8, "magnetic_order": "none"}, "notes_on_the_results": {"notes": ["The free electrons' plasma energy is 3.74 eV (4.0 across c and 3.2 along c). The plasmon is given for light polarised across c, where the crystal conducts best. That polarisation's ε₁ first rises through zero at 1.48 eV, but with an ε₂ of 18 that is too damped to count as a plasmon. The lowest zero that is sharp, or has little loss, is the plasmon at 12.58 eV.", "Up to 8 eV, the mean ε₂ of the transitions between bands has a local peak of 6.4 at 6.5 eV. For light polarised across c, the ε₂ of the transitions between bands is already over 1 at 0.3 eV, the lowest energy that is looked at, so no onset is given. A clear window, in which it stays under 1 just above the plasmon, is looked for only where the plasmon lies under 5 eV.", "The absorption of a small sphere of it in water has no strong, clear peak between 0.5 and 5 eV, but rises to 97 μm² per μm³ by 5 eV. The sphere's plasmon needs ε₁ near −3.5 and a small ε₂.", "From 2.09 eV to 2.83 eV, ε₁ is negative for one polarisation and positive for another, and that is the widest of several such stretches. But to count as hyperbolic it has to be larger in size than ε₂ in both, and no such range is 0.05 eV wide. Within that stretch it comes nearest at 2.42 eV, where ε is 0.41 + 13i across c and −0.43 + 14i along c."]}, "run_times": {"this_property": ["r²SCAN single point with independent-particle optics (8 atoms, 324 k-points, 72 empty bands, k·p interpolation between the k-points): 14 min on 4 vCPUs (AMD EPYC)."]}}